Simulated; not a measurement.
{"formula": "TeO2", "space_group": "P-1", "property": "dielectric response", "method": {"name": "r²SCAN perturbation theory for the field, and r²SCAN+rVV10 finite displacements for the vibrations, at 0 K", "program": "dft", "known_error": "In our tests against measurements, in r²SCAN, electronic permittivities of main-group and closed-shell compounds were typically 4% too high (65 crystals), and static ones from 20 to 40 were 16% off (20, mostly measured at room temperature)."}, "notes": ["The indices and the reflectance, at normal incidence, hold well below the gap and above the vibrations, and the polarisability is by Clausius and Mossotti's relation. A single permittivity is a mean over directions, and the single index and the reflectance follow from the mean electronic permittivity. The principal indices are listed lowest first, and the birefringence is their spread.", "Tensors have x along a and y in the plane of a and b, and a Born tensor is that of the atom at its site's listed position, with a row for each direction of the field. An element's sites are numbered in the structure's order.", "The listed frequencies are harmonic, at Γ and transverse, with each degenerate set given once. Stability away from Γ wasn't calculated.", "The values leave out spin–orbit coupling.", "The remaining notes are on the crystal's structure and ground state.", "The gap in r²SCAN+rVV10 is typically 20 to 30% too narrow, by our tests."], "structure": {"cell": {"a": 5.586, "b": 6.968, "c": 7.85, "alpha": 107.04, "beta": 93.3, "gamma": 109.71}, "sites": [["Te", "2i", 0.034, 0.0363, 0.2492], ["Te", "2i", 0.2563, 0.6741, 0.9727], ["Te", "2i", 0.3824, 0.6327, 0.4132], ["O", "2i", 0.0251, 0.3487, 0.8869], ["O", "2i", 0.0905, 0.332, 0.2644], ["O", "2i", 0.2585, 0.0039, 0.0766], ["O", "2i", 0.2809, 0.0891, 0.4495], ["O", "2i", 0.382, 0.5144, 0.629], ["O", "2i", 0.4724, 0.6759, 0.1706]], "relaxed_in": "r²SCAN+rVV10", "starting_structure": "a calculated one from the Materials Project"}, "values": {"static_permittivity": 21.8, "electronic_permittivity": 4.88, "ionic_permittivity": 16.9, "refractive_index": 2.21, "principal_refractive_indices": [1.961, 2.282, 2.361], "birefringence": 0.4, "reflectance_below_the_gap": 0.142, "electronic_polarisability_Å3_per_formula_unit": 6.07, "static_permittivity_tensor": [[10.4, -0.4, 6.7], [-0.4, 29.4, 10.5], [6.7, 10.5, 25.5]], "electronic_permittivity_tensor": [[4.14, -0.19, 0.58], [-0.19, 5.23, 0.24], [0.58, 0.24, 5.26]], "born_charges_e": [{"site": "Te1", "mean": 4.1, "tensor": [[2.85, -0.7, 0.1], [-1.22, 4.8, 1.07], [-0.17, 0.2, 4.64]]}, {"site": "Te2", "mean": 4.87, "tensor": [[4.59, -0.42, 0.79], [-0.42, 5.29, -0.14], [1.07, 0.54, 4.73]]}, {"site": "Te3", "mean": 4.87, "tensor": [[3.19, 0.44, 1.61], [0.94, 5.44, 0.07], [1.58, 0.2, 5.97]]}, {"site": "O1", "mean": -2.31, "tensor": [[-1.75, -0.42, 0.29], [-0.31, -3.65, -0.77], [-0.04, -1.12, -1.53]]}, {"site": "O2", "mean": -2.6, "tensor": [[-1.66, 0.14, -0.84], [0.18, -4.09, -0.7], [-0.94, -1.19, -2.04]]}, {"site": "O3", "mean": -2.29, "tensor": [[-1.95, 0.3, 0.41], [1.08, -2.5, -0.9], [1.14, -0.22, -2.43]]}, {"site": "O4", "mean": -2.21, "tensor": [[-1.9, -0.48, -0.9], [-0.85, -1.85, -0.71], [-1.92, -0.68, -2.89]]}, {"site": "O5", "mean": -2.05, "tensor": [[-1.81, 0.53, 0.06], [0.62, -1.83, 0.47], [-0.4, 0.95, -2.5]]}, {"site": "O6", "mean": -2.37, "tensor": [[-1.57, 0.61, -1.53], [-0.02, -1.6, 1.6], [-0.32, 1.31, -3.94]]}], "infrared_active_frequencies_cm-1": [84, 95, 116, 129, 137, 157, 170, 191, 224, 239, 270, 285, 299, 344, 383, 425, 430, 465, 543, 562, 598, 663, 680, 733], "permittivity_that_each_adds": [1.02, 0.06, 1.58, 0.73, 1.98, 1.66, 0.41, 0.53, 1.14, 2.34, 1.0, 0.56, 1.46, 0.4, 0.49, 0.18, 0.07, 0.11, 0.39, 0.34, 0.15, 0.2, 0.09, 0.04], "other_optical_frequencies_cm-1": [66, 79, 92, 110, 130, 142, 165, 172, 197, 218, 220, 246, 265, 289, 317, 342, 372, 378, 426, 501, 513, 526, 607, 633, 670, 688, 721], "highest_polar_longitudinal_frequency_cm-1": 756}, "measured": ["Measured on TeO2 (alpha, tetragonal paratellurite, P41212): electronic permittivity 5.38 (single crystal, along c, 300 K, FT-IR reflectance).", "Measured on TeO2 (P43212): highest zone-centre phonon 786 cm⁻¹ (single crystal, 85 K, Raman scattering).", "Measured on TeO2 (P41212): highest zone-centre phonon 786 cm⁻¹ (at 85 K, by Raman scattering, on a single crystal).", "Measured on TeO2 (P41212): refractive index 2.35.", "Measured on TeO2 (phase not stated): refractive index 2.35 (visible).", "Measured on TeO2 (phase not stated): refractive index 2.26 (single crystal, at 630 nm, anomalous Bragg diffraction geometry).", "Measured on TeO2 (tellurite, Pbca): size of the birefringence 0.35 (single crystal, at 671 nm).", "Measured on TeO2 (paratellurite, P41212): static permittivity 23.44 (single crystal, 300 K).", "Measured on TeO2 (P41212): static permittivity 23.4 (single crystal, 298 K)."], "ground_state": {"method": "r²SCAN+rVV10", "program": "dft", "energy_above_hull_meV_per_atom": 31, "magnetic_order": "none"}, "notes_on_the_results": {"notes": ["Light that passes straight through the layers has indices of 2.274 and 2.361, which differ by 0.087.", "For a field straight across the layers the static permittivity is 7.06. Of the 16.9 that the ions add to the mean permittivity, 2.34 comes from the vibration at 239 cm⁻¹ (kinetic energy 85% O and 15% Te), 1.98 from that at 137 cm⁻¹ (64% Te and 36% O) and 1.66 from that at 157 cm⁻¹ (61% Te and 39% O). The lowest vibration that adds 0.1 or more is at 84 cm⁻¹ (84% Te and 16% O), and adds 1.02. The polar vibrations' mean frequency, weighted by what each adds and taken over inverse squares, is 164 cm⁻¹.", "The lowest optical vibration's kinetic energy is 74% Te and 26% O, and the highest one's 92% O.", "The structure's symmetry forbids piezoelectricity.", "The remaining notes are on the crystal's structure and ground state.", "The crystal lies 31 meV per atom above another structure of this formula, a measured one (COD 1530871) in space group P4_32_12, whose strongest bonds, judged by their lengths, form a three-dimensional network."]}, "run_times": {"this_property": ["r²SCAN+rVV10 finite-difference Γ-point phonons with their ground state (18 atoms, 48 k-points): 3.9 min on 16 vCPUs (AMD EPYC).", "r²SCAN DFPT permittivity and Born charges with their ground state (18 atoms, 48 k-points, further k-points of its own for the field's response): 27 s on 16 vCPUs (AMD EPYC).", "Together these used 70 vCPU-minutes."]}}